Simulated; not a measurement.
{"material": "amorphous SiO₂/largely crystalline HfO₂ with an oxide layer of 50% Sc and 50% V", "family": "dipole layers between amorphous silica and largely crystalline hafnia", "design": {"dopant": "Sc", "codopant": "V", "share": 50}, "added_cations_1e14_per_cm2": {"Sc": 3.63, "V": 3.63}, "method": "Learned potentials made this structure. NEP89 quenched the two films, and PET-MAD relaxed them, and then, with every mass set to 25 u, melted the middle of the stack at 5000 K, held it at 3200 K for 4.5 ps, cooled it to 1400 K in 9 ps and then to 100 K, and relaxed it. r²SCAN at 500 eV (PAW, Γ point, dipole correction) then relaxed it for up to 12 steps, towards 0.12 eV/Å. Atoms tagged 0 stayed where the potentials put them, and those tagged 2 moved as one body. The undoped stacks' and crystalline oxides' values were calculated beforehand in the DFT code, with the same PAW files. A threshold shift is the vacuum step of a blank, which is the same stack with a layer of HfO₂, less this stack's.", "check_against_measurements": "This method missed its check: for six elements, differences between mean shifts were 0.32 V off, where 0.25 was allowed and predicting no change gives 0.44. That supports a large change's direction, and not its size. The other quantities are unchecked. Measured with Sc alone, in other stacks: −0.05 V for a whole film of its oxide, with fixed charge taken out (Adachi et al., ECS Transactions 11(4), 157, 2007). No measured shift was compared for V.", "limits": "There is no silicon channel, gate metal or fixed charge, and the layer was put at the interface by hand. The potentials have no explicit long-range electrostatics. PET-MAD's energies favour large dipoles more than r²SCAN's do, so it probably exaggerates differences between layers. The slab's free faces can set its gap. The melt's height is fixed by an assumed volume for each oxide, which the added thickness mostly repeats.", "note": "This is one small glass. Its step scatters from glass to glass by 0.6 to 1.2 V, depending on the layer, so only the mean of many is a prediction. A state's shares are as the DFT code divides it among the atoms, and another division would give other shares.", "zero_of_the_shifts": "The blank only adds HfO₂ to HfO₂, which should shift nothing, yet its vacuum step lies 0.26 ± 0.05 V from that of the stack with no layer, for an unknown cause. So the zero of these shifts is unsure by about that much, and those from the blank were mostly more negative than the measured ones. This layer's mean shift is negative from the blank and positive from the stack with no layer, so the calculation doesn't show which way it moves a threshold.", "threshold_shift_of_all_cells_V": {"mean": -0.174, "standard_error": 0.071, "cells": 126, "mean_from_the_stack_with_no_layer": 0.092}, "r2SCAN": {"vacuum_step_hafnia_less_silica_eV": -1.748, "slab_gap_eV": 2.998, "highest_filled_state_shares": {"O": 0.93, "Si": 0.0, "Hf": 0.04, "Sc": 0.02, "V": 0.0}, "lowest_empty_state_shares": {"O": 0.27, "Si": 0.0, "Hf": 0.03, "Sc": 0.04, "V": 0.66}, "threshold_shift_V": 0.228, "largest_force_left_eV_per_angstrom": 0.095, "dopants": {"Sc": {"effective_coordination_number": 5.33, "oxygen_bond_angstrom": 2.104, "share_of_its_oxygens_on_Si": 0.14, "share_of_its_oxygens_on_Hf": 0.64}, "V": {"effective_coordination_number": 3.8, "oxygen_bond_angstrom": 1.71, "share_of_its_oxygens_on_Si": 0.12, "share_of_its_oxygens_on_Hf": 0.56}}, "Si_O_Si_bridges": 47, "oxygens_on_one_Si": 3, "O_O_bonds": 0}, "structure_from_the_learned_potentials": {"cell_angstrom": [10.5, 10.5, 30.0], "elements": "O Si O Si O O O Si O O Si Si O O Si Si O Si O Si O O O O O O Si O O Si Si O Si O O O O O O O O O Si O Si Si Si Si O O O O O O O O Si Si O O O O Si Si O O Si O O O O Si O O Hf O Hf O O O O O O O Hf Hf O Hf O O O O O O O O O O O Hf O Hf O O O Hf Hf O Hf O Hf O O O O Hf O O O O O Hf Hf Hf O Hf O Hf O O O O O Hf Hf O Hf Hf Hf O Hf O Hf O Sc Sc V V O O Sc O O O V O V O O O O O O Sc O O O O", "tags": "100110101110011100010110001110011100100000011001011110001000101100111110121121111111111222122111222222212111222122212121222111112221211222211122111111111111111111111111", "positions_angstrom": [[5.912, 1.44, 12.354], [8.084, 5.656, 6.872], [2.458, 1.23, 8.068], [0.961, 1.568, 12.253], [4.006, 5.725, 10.081], [4.621, 7.228, 5.777], [2.508, 3.341, 10.057], [8.967, 0.831, 7.456], [3.94, 7.402, 12.577], [5.713, 8.014, 10.646], [3.527, 4.347, 10.827], [7.81, 8.662, 7.073], [7.625, 8.585, 8.706], [8.304, 6.494, 10.957], [2.523, 6.656, 12.315], [6.549, 9.141, 9.801], [8.011, 5.58, 8.5], [2.859, 3.557, 6.039], [8.404, 7.239, 6.545], [7.426, 5.619, 12.033], [5.014, 1.647, 7.514], [9.708, 8.536, 13.601], [10.397, 2.829, 12.349], [6.356, 9.006, 6.441], [0.539, 3.223, 8.236], [4.599, 8.04, 8.24], [6.215, 2.804, 11.359], [9.501, 4.313, 10.365], [6.5, 6.694, 12.823], [5.016, 5.669, 6.191], [3.93, 6.607, 8.666], [7.242, 10.078, 10.909], [1.234, 7.396, 9.49], [2.732, 5.016, 12.148], [9.648, 1.973, 6.507], [4.716, 5.544, 7.769], [1.022, 0.941, 10.71], [10.43, 6.488, 9.224], [6.643, 5.344, 6.107], [5.637, 10.237, 9.03], [2.336, 6.854, 8.424], [2.965, 3.714, 7.65], [6.07, 1.26, 8.662], [7.913, 2.452, 11.458], [5.476, 7.86, 12.268], [10.417, 3.417, 6.718], [4.815, 8.59, 6.711], [9.576, 9.929, 12.77], [9.85, 0.458, 8.75], [9.781, 9.609, 11.18], [8.152, 0.072, 13.2], [2.338, 2.051, 12.847], [1.804, 7.212, 10.992], [3.967, 4.629, 5.444], [7.546, 1.38, 8.014], [0.984, 8.976, 9.316], [6.743, 0.055, 12.384], [3.644, 0.997, 6.926], [3.87, 9.921, 6.496], [9.304, 4.615, 6.487], [4.538, 3.408, 11.685], [1.226, 3.705, 5.735], [9.071, 5.741, 9.723], [9.087, 3.502, 11.706], [8.76, 9.914, 6.668], [3.258, 1.998, 5.679], [0.161, 10.248, 9.961], [5.795, 9.312, 12.93], [5.896, 2.33, 9.83], [0.586, 7.691, 15.942], [4.883, 1.403, 16.404], [2.073, 2.758, 8.602], [1.363, 10.472, 17.141], [3.3, 9.14, 22.734], [8.54, 3.496, 18.904], [8.566, 7.386, 20.677], [1.548, 8.026, 23.02], [3.356, 7.899, 18.869], [10.179, 9.604, 19.25], [8.362, 10.36, 20.737], [5.422, 3.999, 17.109], [9.747, 1.78, 18.706], [5.103, 2.567, 20.875], [3.02, 5.129, 14.966], [3.327, 1.192, 20.453], [3.251, 6.628, 20.436], [4.984, 0.001, 20.757], [10.299, 0.113, 24.123], [8.547, 4.21, 24.549], [5.046, 4.21, 24.556], [8.544, 4.64, 12.852], [8.55, 1.404, 24.498], [1.55, 9.464, 24.546], [5.021, 7.827, 20.945], [7.188, 4.8, 19.611], [10.185, 4.767, 19.208], [10.298, 9.14, 22.733], [8.547, 9.462, 24.548], [5.048, 6.653, 24.499], [3.3, 5.36, 24.125], [10.295, 1.363, 22.538], [3.3, 0.109, 24.125], [1.545, 6.654, 24.492], [8.595, 2.494, 20.846], [1.544, 1.406, 24.495], [10.106, 0.766, 20.494], [1.582, 9.077, 18.924], [9.392, 6.095, 14.94], [6.798, 0.111, 24.125], [3.301, 3.89, 22.734], [8.546, 2.774, 23.023], [1.639, 0.033, 20.416], [6.794, 3.891, 22.735], [3.3, 1.363, 22.543], [5.049, 9.461, 24.552], [9.988, 6.256, 17.184], [6.793, 6.614, 22.543], [3.538, 2.56, 18.872], [6.796, 9.142, 22.733], [1.58, 2.532, 20.813], [10.298, 6.612, 22.538], [8.547, 8.025, 23.022], [6.797, 5.359, 24.127], [1.508, 3.785, 19.22], [1.571, 7.899, 20.884], [5.031, 9.119, 19.264], [0.642, 7.208, 18.584], [2.959, 1.388, 17.174], [1.551, 4.212, 24.548], [3.299, 6.613, 22.541], [5.052, 1.404, 24.501], [6.821, 2.381, 18.824], [8.55, 6.651, 24.492], [5.308, 3.732, 19.108], [6.716, 6.563, 20.392], [10.299, 3.888, 22.733], [5.048, 8.023, 23.024], [1.55, 2.774, 23.021], [10.299, 5.36, 24.122], [7.462, 2.678, 15.615], [6.794, 1.064, 20.412], [6.453, 7.737, 18.857], [5.047, 2.773, 23.025], [6.797, 1.365, 22.541], [9.134, 3.786, 15.302], [3.436, 3.452, 13.623], [2.241, 4.321, 16.178], [5.797, 2.807, 15.891], [1.426, 6.811, 13.49], [3.476, 10.442, 18.62], [0.034, 6.537, 20.424], [2.59, 4.88, 17.806], [6.569, 4.487, 11.292], [6.624, 10.26, 18.795], [0.02, 7.26, 14.455], [8.752, 4.468, 17.109], [10.283, 0.975, 17.077], [5.249, 3.381, 14.418], [10.047, 1.973, 15.758], [9.083, 10.368, 17.021], [0.296, 0.399, 13.184], [2.759, 2.721, 15.563], [1.808, 5.293, 20.54], [8.277, 9.01, 18.701], [4.798, 5.388, 20.098], [1.344, 2.498, 17.659], [0.577, 4.614, 15.937], [8.625, 7.49, 17.494]]}, "structure_after_r2SCAN": {"cell_angstrom": [10.5, 10.5, 30.0], "elements": "O Si O Si O O O Si O O Si Si O O Si Si O Si O Si O O O O O O Si O O Si Si O Si O O O O O O O O O Si O Si Si Si Si O O O O O O O O Si Si O O O O Si Si O O Si O O O O Si O O Hf O Hf O O O O O O O Hf Hf O Hf O O O O O O O O O O O Hf O Hf O O O Hf Hf O Hf O Hf O O O O Hf O O O O O Hf Hf Hf O Hf O Hf O O O O O Hf Hf O Hf Hf Hf O Hf O Hf O Sc Sc V V O O Sc O O O V O V O O O O O O Sc O O O O", "tags": "100110101110011100010110001110011100100000011001011110001000101100111110121121111111111222122111222222212111222122212121222111112221211222211122111111111111111111111111", "positions_angstrom": [[5.959, 1.447, 12.376], [8.084, 5.656, 6.872], [2.458, 1.23, 8.068], [1.024, 1.592, 12.235], [4.024, 5.718, 10.072], [4.621, 7.228, 5.777], [2.521, 3.33, 10.054], [8.967, 0.831, 7.456], [3.98, 7.39, 12.55], [5.748, 8.01, 10.645], [3.56, 4.329, 10.797], [7.81, 8.662, 7.073], [7.625, 8.585, 8.706], [8.32, 6.505, 10.95], [2.583, 6.623, 12.271], [6.56, 9.15, 9.8], [8.011, 5.58, 8.5], [2.859, 3.557, 6.039], [8.404, 7.239, 6.545], [7.475, 5.622, 12.043], [5.014, 1.647, 7.514], [9.803, 8.565, 13.58], [10.472, 2.861, 12.323], [6.356, 9.006, 6.441], [0.539, 3.223, 8.236], [4.599, 8.04, 8.24], [6.285, 2.795, 11.361], [9.511, 4.314, 10.348], [6.536, 6.69, 12.828], [5.016, 5.669, 6.191], [3.93, 6.607, 8.666], [7.253, 10.09, 10.906], [1.235, 7.396, 9.487], [2.784, 4.986, 12.125], [9.648, 1.973, 6.507], [4.716, 5.544, 7.769], [1.055, 0.95, 10.693], [10.43, 6.488, 9.224], [6.643, 5.344, 6.107], [5.637, 10.237, 9.03], [2.336, 6.854, 8.424], [2.965, 3.714, 7.65], [6.07, 1.26, 8.662], [7.974, 2.452, 11.489], [5.517, 7.851, 12.263], [10.417, 3.417, 6.718], [4.815, 8.59, 6.711], [9.623, 9.962, 12.762], [9.85, 0.458, 8.75], [9.791, 9.64, 11.174], [8.181, 0.048, 13.208], [2.406, 2.076, 12.824], [1.833, 7.197, 10.975], [3.967, 4.629, 5.444], [7.546, 1.38, 8.014], [0.984, 8.976, 9.316], [6.773, 0.046, 12.391], [3.644, 0.997, 6.926], [3.87, 9.921, 6.496], [9.304, 4.615, 6.487], [4.592, 3.395, 11.635], [1.226, 3.705, 5.735], [9.074, 5.743, 9.718], [9.14, 3.52, 11.712], [8.76, 9.914, 6.668], [3.258, 1.998, 5.679], [0.177, 10.261, 9.953], [5.823, 9.303, 12.933], [5.949, 2.322, 9.837], [0.844, 7.812, 15.855], [5.255, 1.607, 16.368], [2.073, 2.758, 8.602], [1.809, 10.716, 17.155], [3.819, 9.484, 22.716], [9.044, 3.761, 18.924], [9.066, 7.688, 20.644], [2.066, 8.37, 23.001], [3.861, 8.224, 18.861], [10.663, 9.86, 19.287], [8.856, 10.664, 20.795], [5.794, 4.21, 17.044], [10.14, 1.967, 18.681], [5.608, 2.898, 20.841], [3.33, 5.223, 14.808], [3.818, 1.522, 20.439], [3.776, 6.965, 20.426], [5.488, 0.326, 20.744], [10.817, 0.456, 24.104], [9.066, 4.554, 24.53], [5.565, 4.554, 24.538], [8.628, 4.681, 12.845], [9.068, 1.748, 24.479], [2.069, 9.808, 24.528], [5.538, 8.155, 20.928], [7.683, 5.088, 19.593], [10.698, 5.067, 19.153], [10.816, 9.484, 22.715], [9.065, 9.806, 24.53], [5.566, 6.997, 24.48], [3.818, 5.704, 24.106], [10.814, 1.707, 22.519], [3.819, 0.453, 24.107], [2.064, 6.998, 24.473], [9.124, 2.807, 20.843], [2.063, 1.75, 24.476], [10.592, 1.043, 20.498], [2.071, 9.371, 18.921], [9.562, 6.173, 14.964], [7.317, 0.454, 24.106], [3.819, 4.234, 22.715], [9.065, 3.118, 23.004], [2.127, 0.367, 20.402], [7.313, 4.235, 22.717], [3.818, 1.707, 22.524], [5.567, 9.805, 24.533], [10.463, 6.423, 17.225], [7.311, 6.958, 22.524], [4.002, 2.893, 18.85], [7.314, 9.486, 22.714], [2.114, 2.879, 20.802], [10.816, 6.956, 22.52], [9.065, 8.369, 23.004], [7.315, 5.703, 24.108], [2.069, 4.109, 19.182], [2.078, 8.224, 20.862], [5.536, 9.449, 19.247], [1.151, 7.503, 18.546], [3.362, 1.647, 17.181], [2.069, 4.556, 24.53], [3.818, 6.957, 22.522], [5.57, 1.748, 24.482], [7.318, 2.674, 18.806], [9.068, 6.995, 24.474], [5.82, 4.032, 19.062], [7.221, 6.863, 20.363], [10.818, 4.232, 22.715], [5.567, 8.367, 23.005], [2.068, 3.118, 23.003], [10.818, 5.704, 24.103], [7.784, 2.889, 15.532], [7.299, 1.364, 20.405], [6.933, 8.04, 18.845], [5.566, 3.117, 23.007], [7.315, 1.709, 22.522], [9.454, 3.974, 15.295], [3.626, 3.437, 13.559], [2.579, 4.494, 16.084], [6.119, 3.018, 15.809], [1.493, 6.773, 13.452], [3.958, 10.766, 18.636], [0.544, 6.861, 20.384], [2.989, 5.172, 17.647], [6.623, 4.476, 11.321], [7.161, 10.556, 18.804], [0.161, 7.326, 14.427], [9.179, 4.639, 17.12], [10.685, 1.162, 17.085], [5.504, 3.512, 14.331], [10.438, 2.175, 15.792], [9.528, 10.507, 16.987], [0.338, 0.44, 13.173], [3.047, 2.849, 15.511], [2.33, 5.632, 20.479], [8.781, 9.239, 18.676], [5.281, 5.718, 19.995], [1.759, 2.775, 17.686], [0.925, 4.825, 15.859], [9.091, 7.614, 17.588]]}, "run_times": ["melt and quench of 2 cells with the learned potential PET-MAD, 64 runs (168 atoms): 1,994 to 5,073 s each on 4 vCPUs (AMD EPYC, Intel Xeon).", "r²SCAN relaxation, 128 runs (168 atoms): 128 to 999 s each on 16 vCPUs (AMD EPYC, Intel Xeon).", "HSE06 single point, 4 runs (168 atoms): 721 to 1,553 s each on 16 vCPUs (AMD EPYC, Intel Xeon)."]}